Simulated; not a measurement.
{"formula": "LiTiS2", "space_group": "P-3m1", "property": "electric field gradients and quadrupole couplings", "method": {"name": "r²SCAN", "program": "dft", "known_error": "In our tests on 74 crystals, none a known magnet or with a U, 83 quadrupole couplings lay typically 10% from the measured ones, but small ones can be far off, and in four salts with nearly degenerate d orbitals Fe's Mössbauer splittings were mostly 1.6 to 3 times too large."}, "notes": ["The gradients are for atoms at rest. Vzz is the tensor's principal value of largest size. A coupling is the size of eQVzz/h, for the isotope's tabulated quadrupole moment Q (Stone, IAEA, INDC(NDS)-0833, 2021).", "The gradients are those of the magnetic state, whose order, uneven filling of the orbitals or slight distortion can give a site a gradient or an asymmetry that the structure's symmetry forbids. Where it makes a site's atoms differ, the largest is given. An NQR line leaves out the hyperfine field of that order, which would split it.", "The remaining notes are on the crystal's structure and ground state.", "Without a U, r²SCAN can turn an insulating sulfide or selenide with moments into a metal, as r²SCAN did GaV₄S₈ in our tests, though most such metals had no gap in HSE06 either.", "r²SCAN can give a metal moments that are too large, or that the real one lacks, and can choose the wrong order."], "caution": "Some of these results are doubtful; see the notes after them.", "values": {"sites": {"Li": {"Vzz_1e21_V_per_m2": -0.03}, "Ti": {"Vzz_1e21_V_per_m2": -2.2, "asymmetry": 0.0, "Vzz_axis": "along c", "isotope": "49Ti", "quadrupole_coupling_size_MHz": 13.1, "highest_NQR_line_MHz": 2.81}, "S": {"Vzz_1e21_V_per_m2": -0.34, "asymmetry": 0.0, "isotope": "33S", "quadrupole_coupling_size_MHz": 0.57, "highest_NQR_line_MHz": 0.285}}}, "structure": {"cell": {"a": 3.479, "c": 6.158}, "sites": [["Li", "1a", 0, 0, 0], ["Ti", "1b", 0, 0, 0.5], ["S", "2d", "1/3", "2/3", 0.2647]], "relaxed_in": "r²SCAN", "starting_structure": "a measured one from the Crystallography Open Database"}, "ground_state": {"method": "r²SCAN", "program": "dft", "energy_above_hull_meV_per_atom": 0, "magnetic_order": "ferromagnetic", "kind_of_order_is_decided_in_this_method": false}, "notes_on_the_results": {"notes": ["At Li and S, a coarser mesh of k-points may change the gradient by up to a quarter, or by 0.04 × 10²¹ V/m² where it is small.", "At Li the asymmetry comes out as 0.00, and 7Li's coupling and highest NQR line as 0.028 and 0.014 MHz. Only Vzz is given as a value, and it shows only that the gradient is near zero, since in a metal so small a one may be mostly the k-mesh's noise.", "The remaining notes are on the crystal's structure and ground state.", "The magnetic order is undecided, since the lowest states are too close to rank with confidence."]}, "run_times": {"this_property": ["r²SCAN single point with electric field gradients, 2 runs (4 atoms, spin-polarised): 13 s (6,877 k-points) and 50 s (18,432 k-points) on 16 vCPUs (AMD EPYC)."]}}